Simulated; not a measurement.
{"title": "Selective deposition: binding and first reactions of Ru(EtCp)₂ [bis(ethylcyclopentadienyl)ruthenium] on bare Cu(100)", "notation": "A star marks what is bound to the surface. EtCp is ethylcyclopentadienyl.", "series": [{"series": "Selective deposition: Ru(EtCp)₂ [bis(ethylcyclopentadienyl)ruthenium] on each surface", "what_changes": "the surface"}, {"series": "Selective deposition: each precursor on bare Cu(100)", "what_changes": "the precursor"}], "method": {"slab": "The slab was cut from the bulk crystal, with 4 atomic layers. The lowest 2 are held at the bulk's places. For this record DFT relaxed all but the 32 held atoms of the slab's 64 (Cu₆₄), in a periodic cell of 10.07 by 10.07 Å at 90° (1.01 nm²) that is 27.5 Å high.", "dft": "Plane-wave PAW DFT, with a cutoff of 510 eV (around which the plane waves fade out), a 4×4 mesh of k-points shifted from Γ by 0.5 and 0.5 of a step, Gaussian smearing of 0.2 eV and a dipole correction. Each gas is one molecule in a box, at the same cutoff. Structures were converged on r²SCAN+rVV10's own forces, to 0.03 eV/Å unless a doubt says otherwise, by our optimiser, in which a learned potential only chooses the next point. Each energy is then a single point with a search for lower electronic states, magnetic ones included. The values in optB88-vdW, rev-vdW-DF2 and RPBE are such single points on r²SCAN+rVV10's structures, and not those methods' own minima or saddles. RPBE has no dispersion term, so can put a state that dispersion binds, as it does a large adsorbed molecule, far too high.", "search_for_poses": "Poses of the whole molecule were proposed by the learned potential PET-MAD-S 1.6.0 and another learned potential, from 240 starts and by brief heating. DFT relaxed 7 of the lowest. The bound state is the lowest that stayed whole, of those and of the reactions' own starts, and a lower one may exist.", "search_for_reactions": "The sorts of reaction were chosen by rule, from the molecule's groups and the face's sites. Each was searched with the potential PET-MAD (PET-MAD-S 1.6, learned from r²SCAN without spin), with D3(BJ) added, from many docked starts at a few sites of each kind and from the lowest poses, by climbing from half-made bonds and by driving them. DFT followed the likeliest paths of the likeliest sorts, going by their tops and by how firmly their products are held. A product is its own path's, and a lower one may lie at another site. A saddle has a negative curvature in DFT, and was followed down on both sides. No barrier was searched for between the gas, the bound state and a path's own start. A lower path, or another reaction altogether, may exist.", "warnings": "The optimiser's points go through the program's interface for dynamics, which can warn of a trajectory's energy whenever the search jumps to an unrelated structure. A real change of electronic state at a given structure shows against its single point, and is then listed as a doubt.", "states": "All of these are r²SCAN+rVV10's, unless a key names another method. An atom's number is its place in the cell, and a bonded neighbour is any atom within about 1.3 times the sum of the covalent radii, which at a saddle can be a mere contact. Energies count from the surface before the step, with any arriving gas far away. An imaginary wavenumber is from DFT's curvature along a direction that the optimiser's model gave, so its size is a lower limit. Where a molecule has no bound empty level, its LUMO is a state of its box. A d band's centre is taken from 10 eV below the Fermi level to 5 eV above. The dipole is the whole cell's, and is positive where its positive end is on top. Lists of vibrations hold the other atoms still, and so can give a smaller imaginary one. Positions are those of the molecule and the atoms that hold it, with the vacuum along +z."}, "known_errors": ["This method's transition states missed our check against measurements: r²SCAN+rVV10 put 18 of 19, mostly of small molecules on silicon and metals, lower against the gas than experiments do, and was off by 0.38 eV on average (76% of their mean size, or 3.7 decades in a rate at 250 °C), and rev-vdW-DF2 by 0.30 eV (59%). A second check judged r²SCAN+rVV10's mean errors by pass marks that we fixed beforehand. Its measurements are mostly of small molecules, and its desorptions mostly of weakly bound ones, near 200 K. The 55 free-energy barriers to desorption from metals were 22% off, mostly too high, which passes, but is no better than guessing one value for all (rev-vdW-DF2 was 30% off, mostly too low, and misses). Without Au and Ag r²SCAN+rVV10's error is 32%, which would miss. The 31 on bare oxides and graphite were 18% off, which passes (rev-vdW-DF2 was 29% off, and misses). The 20 prefactors of desorption were 1.5 decades off, mostly too high, which only just passes, but is no better than guessing one value for all. The 16 free-energy barriers to a first reaction on metals were 26% off, mostly too low, which misses (rev-vdW-DF2 was 26% off, mostly too low, and misses). The 14 free-energy barriers to a layer's decomposition on metals were 51% off, mostly too high, which misses, and is no better than guessing one value for all (rev-vdW-DF2 was 50% off, and misses). The worst was four times too high, in a perfect layer that left its fragments no free site, and 3 more layers gave no value. The 10 chances that a precursor reacts at a collision were 4.2 decades off, too high in 8, which misses, and is no better than guessing one value for all (rev-vdW-DF2 was 4.0 decades off, too high in 8, and misses). About half of those references are our estimates from the dose that saturates a face, whereas the calculation is for its best site. The 12 chances that H₂ or CH₄ reacts at a collision with a metal were 1.6 decades off, too high in 12, which passes (rev-vdW-DF2 was 1.0 decades off, too high in 10, and passes). The 43 full layers' densities were 27% off, which misses. On metals the outcome was right for 42 of 43 molecules that react on heating, and 18 of 27 that leave whole, which misses. Another 5 of its slowest cases hadn't ended. No rate was checked for a precursor of Mo, Ru or Hf, on a native oxide, or for any precursor on a layer.", "In r²SCAN+rVV10, 39 bound states moved by 0.02 eV on average (1% of the binding), and by 0.2 eV at most. The tops of 34 fastest reactions moved by 0.11 eV (11% of the barrier): four were lower by 0.1 to 0.5 eV, and three were higher, the worst by 0.8 and 1.2 eV. Once a slower reaction's top fell by 0.5 eV, which made it the fastest. Both searches share their potentials and their rules for sites, so they can miss the same path.", "Outside the rates, energies are electronic ones, extrapolated to no smearing, with no zero-point, thermal or entropy terms and no spin–orbit coupling. They hold for this slab and coverage, and the slab's size wasn't varied for this case.", "The face is one ideal slab, without steps, defects or impurities other than any that its description names, and it carries one such molecule in each cell.", "These are calculated steps on ideal slabs, and no forecast of whether or where a film grows, even where the methods agree. A rule that we built on such steps called 22 of 50 published cases of selective deposition rightly (44%), where always saying “no selectivity” gets 25."], "doubts": ["Some of these results are doubtful; see the notes after them."], "binding": {"value": {"quantity": "adsorption energy, which is negative where it binds. With its sign turned it's the barrier to desorption, if none lies in the way of adsorption", "eV": {"r²SCAN+rVV10": -1.21, "optB88-vdW": -1.04, "rev-vdW-DF2": -0.87, "RPBE": 0.62}, "agreement": "The slab's 3 methods with dispersion agree on the sign, and span 0.34 eV, or 28% of r²SCAN+rVV10's value. RPBE, without dispersion, has the opposite sign to r²SCAN+rVV10."}, "relaxed_poses_above_the_lowest_in_r²SCAN+rVV10_eV": "0.00, 0.00, 0.03, 0.05, 0.07, 0.12, 0.49. These are the relaxations' own energies, before any search for a lower magnetic state.", "held_by": "no bond or hydrogen bond, going by distances", "shortest_distances_Å": {"its C to the face's Cu": 2.49}, "states": {"the surface alone": {"bonded_neighbours_Å": {"Cu58": "8 Cu at 2.48 to 2.52", "Cu62": "8 Cu at 2.49 to 2.52"}, "bader_charges_e": {"Cu58": -0.02, "Cu62": -0.02}, "work_function_eV": 4.66, "d_band_centres_from_the_fermi_level_eV": {"Cu58": -2.52, "Cu62": -2.52}, "dipole_e_Å": 0.01}, "the free molecule": {"bonded_neighbours_Å": {"Ru65": "10 C at 2.18 to 2.19", "C71": "H80 1.08, C72 1.43, C70 1.43, Ru65 2.18", "C72": "H81 1.08, C71 1.43, C66 1.43, Ru65 2.18"}, "bader_charges_e": {"Ru65": 0.66, "C71": -0.11, "C72": -0.11}, "homo_lumo_gap_eV": {"r²SCAN+rVV10": 4.27}}, "the bound molecule": {"bonded_neighbours_Å": {"Cu58": "8 Cu at 2.49 to 2.55", "Cu62": "8 Cu at 2.49 to 2.55", "Ru65": "10 C at 2.17 to 2.19", "C71": "H80 1.09, C70 1.44, C72 1.44, Ru65 2.17", "C72": "H81 1.08, C66 1.44, C71 1.44, Ru65 2.17"}, "bader_charges_e": {"Cu58": 0.06, "Cu62": 0.06, "Ru65": 0.67, "C71": -0.18, "C72": -0.18, "sum over the atoms from the gas": -0.02}, "work_function_eV": 3.51, "dipole_e_Å": 0.64}}, "vibrations": {"method": "r²SCAN+rVV10, harmonic, with imaginary wavenumbers written as negative", "moving_atoms": "C14H18Ru", "zero_point_energy_less_the_reactants_eV": -0.04, "wavenumbers_per_cm": [3232, 3222, 3215, 3214, 3207, 3200, 3151, 3140, 3099, 3098, 3089, 3070, 3039, 3036, 3017, 3002, 2989, 2846, 1500, 1491, 1490, 1484, 1481, 1468, 1468, 1438, 1417, 1398, 1396, 1389, 1382, 1381, 1359, 1351, 1334, 1315, 1287, 1274, 1244, 1226, 1220, 1199, 1090, 1085, 1071, 1070, 1064, 1055, 1045, 1032, 1028, 1013, 990, 983, 914, 901, 892, 865, 852, 848, 838, 833, 825, 823, 798, 794, 789, 775, 638, 623, 609, 600, 578, 558, 470, 467, 428, 417, 397, 385, 365, 341, 286, 257, 239, 225, 185, 164, 132, 112, 90, 67, 54, 50, 36, 27, 18, 9, 4]}, "positions_Å": "Cu58 10.05 17.61 11.34; Cu62 12.60 17.62 11.35; Ru65 11.38 18.54 15.73; C66 10.19 19.24 14.03; C67 11.32 20.12 14.20; C68 11.29 21.59 14.46; C69 9.95 22.11 14.95; C70 12.50 19.32 14.03; C71 12.11 17.96 13.77; C72 10.67 17.91 13.77; H73 9.15 19.52 14.10; H74 12.09 21.84 15.16; H75 11.54 22.11 13.52; H76 9.16 21.94 14.21; H77 10.00 23.19 15.13; H78 9.65 21.62 15.89; H79 13.52 19.68 14.10; H80 12.78 17.12 13.67; H81 10.07 17.02 13.68; C82 10.71 17.20 17.31; C83 12.14 17.18 17.25; C84 13.02 15.99 17.01; C85 12.37 14.88 16.18; C86 12.59 18.51 17.53; C87 11.45 19.34 17.75; C88 10.29 18.53 17.61; H89 10.06 16.36 17.13; H90 13.93 16.33 16.51; H91 13.34 15.58 17.97; H92 12.02 15.26 15.22; H93 11.52 14.45 16.71; H94 13.09 14.08 15.99; H95 13.62 18.82 17.56; H96 11.47 20.40 17.98; H97 9.26 18.86 17.71"}, "reactions": [{"sort": "scission of one of its C–H bonds", "equation": "Ru(EtCp)₂ → C₁₄H₁₇Ru* + H*, by C–H scission", "reacting_bonds": {"where_the_path's_search_began": "at a C bonded to two C, one H and one Ru, over one Cu atom", "bonds_to_break": ["C86–H95"], "pairs_that_the_search_drew_together": ["H95–Cu50", "C86–Cu50"]}, "outcome": "One saddle was found on the path.", "values": [{"quantity": "barrier, from the bound molecule to the highest saddle", "eV": {"r²SCAN+rVV10": 1.08, "optB88-vdW": 1.17, "rev-vdW-DF2": 1.16, "RPBE": 1.61}, "agreement": "The slab's 3 methods with dispersion span 0.09 eV, or 8% of r²SCAN+rVV10's value."}, {"quantity": "energy of the highest saddle, from the reactants apart", "eV": {"r²SCAN+rVV10": -0.12, "optB88-vdW": 0.13, "rev-vdW-DF2": 0.29, "RPBE": 2.23}, "agreement": "The slab's 3 methods with dispersion disagree on the sign, and span 0.41 eV, or 342% of r²SCAN+rVV10's value. RPBE, without dispersion, has the opposite sign to r²SCAN+rVV10."}, {"quantity": "reaction energy with all the products on the surface, from the reactants apart", "eV": {"r²SCAN+rVV10": -1.18, "optB88-vdW": -0.71, "rev-vdW-DF2": -0.58, "RPBE": 1.51}, "agreement": "The slab's 3 methods with dispersion agree on the sign, and span 0.60 eV, or 51% of r²SCAN+rVV10's value. RPBE, without dispersion, has the opposite sign to r²SCAN+rVV10."}], "states": [{"state": "the path's start", "is": "a minimum", "energy_eV": -1.09, "lengths_Å": {"C86–H95": 1.09, "H95–Cu50": 2.52, "C86–Cu50": 3.39}, "bonded_neighbours_Å": {"Cu50": "8 Cu at 2.48 to 2.55", "C86": "H95 1.09, C87 1.42, C83 1.43, Ru65 2.19", "H95": "C86 1.09"}, "bader_charges_e": {"Cu50": 0.01, "C86": -0.14, "H95": 0.01, "sum over the atoms from the gas": -0.08}, "work_function_eV": 3.85, "dipole_e_Å": 0.45}, {"state": "the saddle", "is": "a saddle", "energy_eV": -0.12, "lengths_Å": {"C86–H95": 1.62, "H95–Cu50": 1.59, "C86–Cu50": 1.98}, "imaginary_wavenumber_per_cm": 750, "bonded_neighbours_Å": {"Cu50": "H95 1.59, C86 1.98, 8 Cu at 2.49 to 2.65", "C86": "C87 1.44, C83 1.45, Cu50 1.98, Ru65 2.25", "H95": "Cu50 1.59, Cu51 1.76"}, "bader_charges_e": {"Cu50": 0.22, "C86": -0.3, "H95": -0.07, "sum over the atoms from the gas": -0.31}, "work_function_eV": 3.36, "dipole_e_Å": 0.72, "other_bonds_since_the_reactants": "Cu51–H95 formed"}, {"state": "the path's end", "is": "a minimum", "energy_eV": -1.18, "lengths_Å": {"C86–H95": 3.04, "H95–Cu50": 1.97, "C86–Cu50": 2.05}, "bonded_neighbours_Å": {"Cu50": "C86 2.05, 8 Cu at 2.48 to 2.61", "C86": "C87 1.46, C83 1.46, Cu50 2.05, Cu49 2.07, Ru65 2.27", "H95": "Cu63 1.77, Cu51 1.81"}, "bader_charges_e": {"Cu50": 0.22, "C86": -0.38, "H95": -0.3, "sum over the atoms from the gas": -0.67}, "work_function_eV": 3.23, "dipole_e_Å": 0.79, "other_bonds_since_the_reactants": "Cu49–C86, Cu51–H95 and Cu63–H95 formed"}], "vibrations_at_its_top": {"method": "r²SCAN+rVV10, harmonic, with imaginary wavenumbers written as negative", "moving_atoms": "C14H18Ru", "zero_point_energy_less_the_reactants_eV": -0.25, "wavenumbers_per_cm": [3224, 3213, 3199, 3192, 3136, 3118, 3107, 3087, 3082, 3067, 3058, 3024, 3021, 2999, 2985, 2983, 2869, 1493, 1486, 1482, 1478, 1471, 1464, 1450, 1438, 1409, 1398, 1394, 1387, 1384, 1381, 1376, 1357, 1332, 1325, 1312, 1279, 1249, 1235, 1228, 1213, 1142, 1090, 1075, 1069, 1067, 1063, 1049, 1045, 1023, 1020, 987, 983, 919, 909, 892, 884, 861, 849, 846, 827, 824, 810, 795, 784, 769, 679, 630, 622, 611, 595, 578, 495, 461, 450, 413, 396, 381, 364, 357, 351, 270, 250, 238, 228, 206, 188, 156, 134, 119, 93, 92, 79, 73, 53, 37, 22, 13, -756]}, "positions_Å": {"the saddle": "Cu50 5.08 7.52 11.51; Cu51 5.02 10.06 11.34; Ru65 5.20 5.69 14.80; C66 6.50 3.96 14.30; C67 6.91 4.51 15.55; C68 8.27 5.02 15.91; C69 9.15 5.34 14.70; C70 5.79 4.40 16.43; C71 4.70 3.78 15.73; C72 5.14 3.51 14.40; H73 7.12 3.86 13.41; H74 8.16 5.91 16.54; H75 8.77 4.27 16.53; H76 9.37 4.44 14.12; H77 10.10 5.77 15.01; H78 8.66 6.04 14.03; H79 5.77 4.73 17.46; H80 3.73 3.56 16.13; H81 4.56 3.03 13.63; C82 5.01 7.61 15.79; C83 5.70 7.82 14.56; C84 7.05 8.46 14.46; C85 6.98 9.98 14.59; C86 4.82 7.46 13.48; C87 3.59 7.01 14.09; C88 3.70 7.10 15.50; H89 5.41 7.79 16.78; H90 7.71 8.05 15.23; H91 7.50 8.20 13.49; H92 6.59 10.28 15.57; H93 6.31 10.41 13.84; H94 7.97 10.43 14.46; H95 4.77 8.74 12.48; H96 2.72 6.65 13.55; H97 2.95 6.83 16.22", "the path's end": "Cu49 5.14 5.06 11.61; Cu50 5.00 7.53 11.48; Cu51 5.01 10.06 11.33; Cu63 2.52 10.08 11.35; Ru65 5.19 4.67 14.62; C66 6.51 2.90 14.29; C67 6.85 3.53 15.52; C68 8.20 4.07 15.91; C69 9.14 4.27 14.74; C70 5.69 3.49 16.35; C71 4.64 2.82 15.64; C72 5.15 2.46 14.36; H73 7.18 2.75 13.46; H74 8.06 5.01 16.46; H75 8.65 3.37 16.63; H76 9.39 3.33 14.25; H77 10.08 4.73 15.06; H78 8.70 4.92 13.98; H79 5.61 3.89 17.35; H80 3.64 2.62 16.00; H81 4.61 1.90 13.60; C82 5.03 6.63 15.51; C83 5.74 6.77 14.28; C84 7.10 7.38 14.24; C85 7.06 8.90 14.44; C86 4.86 6.39 13.17; C87 3.62 5.99 13.83; C88 3.72 6.14 15.23; H89 5.43 6.86 16.49; H90 7.73 6.93 15.01; H91 7.59 7.13 13.28; H92 6.66 9.15 15.42; H93 6.41 9.37 13.69; H94 8.06 9.33 14.34; H95 3.73 8.95 11.98; H96 2.72 5.64 13.33; H97 2.95 5.92 15.96"}}, {"sort": "scission of its Ru–EtCp bond", "equation": "Ru(EtCp)₂ → Ru(EtCp)* + EtCp*", "reacting_bonds": {"where_the_path's_search_began": "over one Cu atom", "bonds_to_break": ["Ru65–C66", "Ru65–C67", "Ru65–C70", "Ru65–C71", "Ru65–C72"], "pairs_that_the_search_drew_together": ["Ru65–Cu64", "C66–Cu64"]}, "outcome": "Two saddles were found on the path. The product has a lower form, which a learned potential found and DFT relaxed, and the way to it wasn't calculated. The reaction energy is that form's.", "values": [{"quantity": "barrier, from the bound molecule to the highest saddle", "eV": {"r²SCAN+rVV10": 1.82, "optB88-vdW": 1.94, "rev-vdW-DF2": 1.91, "RPBE": 2.63}, "agreement": "The slab's 3 methods with dispersion span 0.12 eV, or 7% of r²SCAN+rVV10's value."}, {"quantity": "energy of the highest saddle, from the reactants apart", "eV": {"r²SCAN+rVV10": 0.61, "optB88-vdW": 0.9, "rev-vdW-DF2": 1.04, "RPBE": 3.25}, "agreement": "The slab's 3 methods with dispersion agree on the sign, and span 0.43 eV, or 70% of r²SCAN+rVV10's value. RPBE, without dispersion, has the same sign as r²SCAN+rVV10."}, {"quantity": "reaction energy with all the products on the surface, from the reactants apart", "eV": {"r²SCAN+rVV10": -1.81, "optB88-vdW": -1.34, "rev-vdW-DF2": -1.16, "RPBE": 1.21}, "agreement": "The slab's 3 methods with dispersion agree on the sign, and span 0.65 eV, or 36% of r²SCAN+rVV10's value. RPBE, without dispersion, has the opposite sign to r²SCAN+rVV10."}], "notes": ["Where two minima follow each other on the path, the saddle between them wasn't located. They can differ in conformation or in bonding."], "states": [{"state": "saddle 2", "is": "a saddle", "energy_eV": 0.61, "lengths_Å": {"Ru65–C66": 2.91, "Ru65–C67": 2.55, "Ru65–C70": 2.22, "Ru65–C71": 2.19, "Ru65–C72": 2.65, "Ru65–Cu64": 2.67, "C66–Cu64": 2.22}, "imaginary_wavenumber_per_cm": 87, "bonded_neighbours_Å": {"Cu64": "C66 2.22, C72 2.27, 8 Cu at 2.50 to 2.63, Ru65 2.67", "Ru65": "C87 2.07, C71 2.19, C70 2.22, C86 2.26, C88 2.26, Cu52 2.62, Cu64 2.67, Cu49 2.72, Cu61 2.75", "C66": "H73 1.11, C72 1.44, C67 1.47, Cu64 2.22, Cu63 2.29", "C67": "C70 1.41, C66 1.47, C68 1.49", "C70": "H79 1.08, C67 1.41, C71 1.43, Ru65 2.22", "C71": "H80 1.08, C70 1.43, C72 1.44, Ru65 2.19", "C72": "H81 1.09, C71 1.44, C66 1.44, Cu64 2.27"}, "bader_charges_e": {"Cu64": 0.17, "Ru65": 0.4, "C66": -0.2, "C67": -0.08, "C70": -0.11, "C71": -0.11, "C72": -0.14, "sum over the atoms from the gas": -0.35}, "work_function_eV": 3.24, "dipole_e_Å": 0.78, "other_bonds_since_the_reactants": "Cu49–Ru65, Cu49–C87, Cu52–Ru65, Cu61–Ru65 and Cu63–C66 formed, and Ru65–C82 and Ru65–C83 parted"}, {"state": "the settled product", "bonded_neighbours_Å": {"Cu64": "Ru65 2.45, 8 Cu at 2.47 to 2.63", "Ru65": "C86 2.19, C82 2.19, C83 2.19, C87 2.19, C88 2.20, Cu52 2.45, Cu64 2.45, Cu49 2.47, Cu61 2.47", "C66": "H73 1.09, C72 1.43, C67 1.43, Cu55 2.18", "C67": "C70 1.42, C66 1.43, C68 1.50, Cu59 2.37", "C70": "H79 1.08, C67 1.42, C71 1.43, Cu59 2.28", "C71": "H80 1.09, C72 1.43, C70 1.43, Cu60 2.18", "C72": "H81 1.09, C71 1.43, C66 1.43, Cu56 2.19"}, "bader_charges_e": {"Cu64": -0.05, "Ru65": 0.2, "C66": -0.16, "C67": -0.09, "C70": -0.14, "C71": -0.15, "C72": -0.15}, "work_function_eV": 3.59, "dipole_e_Å": 0.57}]}], "rates": {"about": "Rates are by transition-state theory, from each named method's energies on r²SCAN+rVV10's structures, with a value for each temperature. The spread is the range of the methods' logarithms. rev-vdW-DF2 and optB88-vdW are close kin, so their agreement shows little. Gases are ideal, with their translation, rigid rotation, symmetry number and spin. Calculated vibrations are r²SCAN+rVV10's harmonic ones, of the whole molecule and of the surface's light atoms that it engages. A small imaginary one counts as real, and any under 50 cm⁻¹ is raised to that. Estimated vibrations come from a rule of ours, which turns a gas's rigid motions into soft vibrations and is fitted to calculated ones, so their prefactors are only typical ones. On 919 calculated states, most of them outside that fit, it misses the free energy's thermal part by 12% on average (about 13-fold in a rate at 280 °C), and by far more with bulky ligands, so it's shifted to match a like calculated state where there is one. Every site is taken to cover 0.2 nm², to match the calculated one, to ignore its neighbours and to trap each molecule that strikes it while it's empty. Desorption follows from that by detailed balance. “At once” marks a constant over kT/h, about 10¹³ s⁻¹, where this theory fails and no spread is given. A reaction's rate is how fast an unreacted site is converted for good, if that were its only reaction. A product can fall back until its by-product leaves, or until a further step uses it up, which is assumed to take a second. Only the time that a site spends unreacted is counted, so a rate can exceed that step's. An H atom that splits off an arriving molecule on a metal is assumed not to return. The rate includes the wait for a molecule, so it can't exceed the collisions, and methods that all reach that limit may still differ on the barrier. Tunnelling, other conformers and a weakly bound molecule's free gliding are left out, so the spread isn't the whole error. These are single steps on an ideal face, and not rates of growth.", "celsius": [150, 250, 350, 450], "gas_pressure_Pa": 10, "log10_collisions_with_a_site_per_second": [4.2, 4.1, 4.1, 4.1], "the_whole_molecule": {"vibrations": "calculated", "entropy_of_adsorption_J_per_mol_K_at_250_C_and_1_bar": -176, "desorption": {"log10_prefactor_per_second_at_250_C": 17.1, "arrhenius_activation_energy_eV_at_250_C": {"r²SCAN+rVV10": 1.14, "rev-vdW-DF2": 0.8, "optB88-vdW": 0.97}, "log10_rate_constant_per_second": {"r²SCAN+rVV10": [3.5, 6.1, 7.9, 9.1], "rev-vdW-DF2": [7.5, 9.4, 10.6, 11.5], "optB88-vdW": [5.5, 7.8, 9.2, 10.3], "spread": [4.0, 3.3, 2.7, 2.4]}}, "log10_share_of_sites_taken_if_it_did_not_react": {"r²SCAN+rVV10": [-0.1, -2.0, -3.8, -5.0], "rev-vdW-DF2": [-3.3, -5.2, -6.5, -7.4], "optB88-vdW": [-1.4, -3.6, -5.1, -6.2], "spread": [3.2, 3.2, 2.7, 2.4]}}, "reactions": [{"equation": "Ru(EtCp)₂ → C₁₄H₁₇Ru* + H*, by C–H scission", "note": "By r²SCAN+rVV10 at 250 °C its H could return within a second, so its rate holds only if that H is carried off.", "vibrations": "calculated", "over_its_transition_state_from_the_bound_molecule": {"log10_prefactor_per_second_at_250_C": 12.5, "arrhenius_activation_energy_eV_at_250_C": {"r²SCAN+rVV10": 0.91, "rev-vdW-DF2": 0.98, "optB88-vdW": 0.99}, "log10_rate_constant_per_second": {"r²SCAN+rVV10": [1.7, 3.8, 5.2, 6.2], "rev-vdW-DF2": [0.8, 3.1, 4.6, 5.7], "optB88-vdW": [0.7, 3.0, 4.5, 5.6], "spread": [1.0, 0.8, 0.7, 0.6]}}, "log10_reverse_rate_constant_per_second": {"r²SCAN+rVV10": [0.3, 2.8, 4.5, 5.7], "rev-vdW-DF2": [2.5, 4.6, 6.0, 7.0], "optB88-vdW": [2.9, 4.9, 6.2, 7.2], "spread": [2.6, 2.1, 1.7, 1.5]}, "log10_chance_that_a_colliding_molecule_reacts_before_it_leaves": {"r²SCAN+rVV10": [-1.8, -2.3, -2.7, -2.9], "rev-vdW-DF2": [-6.7, -6.3, -6.0, -5.7], "optB88-vdW": [-4.8, -4.8, -4.7, -4.6], "spread": [4.9, 4.0, 3.3, 2.8]}, "log10_rate_per_site_per_second_if_it_were_the_only_reaction": {"r²SCAN+rVV10": [1.6, 1.8, 1.4, 1.2], "rev-vdW-DF2": [-2.5, -2.2, -1.9, -1.7], "optB88-vdW": [-0.6, -0.6, -0.6, -0.6], "spread": [4.1, 4.0, 3.3, 2.9]}}, {"equation": "Ru(EtCp)₂ → Ru(EtCp)* + EtCp*", "vibrations": "calculated and estimated", "over_its_transition_state_from_the_bound_molecule": {"log10_prefactor_per_second_at_250_C": 12.5, "log10_rate_constant_per_second": {"r²SCAN+rVV10": [-7.7, -3.8, -1.2, 0.7], "rev-vdW-DF2": [-8.8, -4.7, -1.9, 0.1], "optB88-vdW": [-9.1, -5.0, -2.2, -0.1], "spread": [1.4, 1.2, 1.0, 0.8]}}, "log10_rate_per_site_per_second_if_it_were_the_only_reaction": {"r²SCAN+rVV10": [-7.8, -5.8, -5.0, -4.3], "rev-vdW-DF2": [-12.1, -10.0, -8.4, -7.3], "optB88-vdW": [-10.4, -8.6, -7.3, -6.3], "spread": [4.3, 4.2, 3.4, 3.0]}}]}, "notes_on_the_results": {"doubts": ["The bound molecule comes within 2.6 Å of its periodic image, so its energy includes that contact."]}, "run_times": ["placing of the adsorbate's starts, by geometry alone: 6 s on 4 vCPUs (AMD EPYC).", "relaxations with a learned potential, and not DFT, 2 runs (97 atoms): 1 to 41 s each on one shared H100.", "anneals by molecular dynamics, and relaxations with a learned potential, and not DFT, 3 runs (97 atoms): 31 to 62 s each on one shared H100.", "search for poses with the learned potential PET-MAD-S 1.6.0 and D3 (97 atoms): 1,289 s on 16 vCPUs (AMD EPYC).", "r²SCAN+rVV10 relaxation, with the learned potential PET-MAD choosing the steps, 10 runs (64 to 97 atoms): 87 to 1,518 s each on 16 vCPUs (AMD EPYC, Intel Xeon).", "r²SCAN+rVV10 single point, with a search for lower electronic states, 13 runs (64 to 97 atoms): 551 to 2,738 s each on 16 vCPUs (AMD EPYC, Intel Xeon).", "r²SCAN+rVV10 relaxation of a molecule in the DFT code, with the learned potential PET-MAD choosing the steps (33 atoms): 253 s on 16 vCPUs (AMD EPYC).", "r²SCAN+rVV10 single point of a molecule in the DFT code, with a search for lower electronic states (33 atoms): 33 s on 16 vCPUs (AMD EPYC).", "search for the step's paths with the learned potential PET-MAD and D3(BJ), 2 runs (97 atoms): 2,842 to 8,668 s each on 16 vCPUs (AMD EPYC, Intel Xeon).", "r²SCAN+rVV10 search for saddles and their ends in the DFT code, with the learned potential PET-MAD choosing the steps, 5 runs (97 atoms): 2,795 to 15,573 s each on 32 vCPUs (AMD EPYC, Intel Xeon).", "r²SCAN+rVV10 search for saddles and their ends in the DFT code, with the learned potential PET-MAD choosing the steps, 2 runs (97 atoms): 8,769 to 12,255 s each on 16 vCPUs (Intel Xeon).", "r²SCAN+rVV10 single point, with a search for lower electronic states, 6 runs (97 atoms): 389 to 1,221 s each on 32 vCPUs (AMD EPYC, Intel Xeon).", "rev-vdW-DF2 single point, with a search for lower electronic states, 3 runs (64 to 97 atoms): 247 to 782 s each on 16 vCPUs (AMD EPYC).", "optB88-vdW single point, with a search for lower electronic states, 3 runs (64 to 97 atoms): 257 to 1,001 s each on 16 vCPUs (AMD EPYC, Intel Xeon).", "RPBE single point, with a search for lower electronic states, 3 runs (64 to 97 atoms): 240 to 1,271 s each on 16 vCPUs (AMD EPYC, Intel Xeon).", "rev-vdW-DF2 single point of a molecule in the DFT code, with a search for lower electronic states (33 atoms): 31 s on 16 vCPUs (Intel Xeon).", "optB88-vdW single point of a molecule in the DFT code, with a search for lower electronic states (33 atoms): 23 s on 16 vCPUs (AMD EPYC).", "RPBE single point of a molecule in the DFT code, with a search for lower electronic states (33 atoms): 12 s on 16 vCPUs (AMD EPYC).", "rev-vdW-DF2 single points on 4 structures in the DFT code, with a search for lower electronic states (97 atoms): 861 s on 32 vCPUs (AMD EPYC).", "optB88-vdW single points on 4 structures in the DFT code, with a search for lower electronic states (97 atoms): 1,367 s on 32 vCPUs (Intel Xeon).", "RPBE single points on 4 structures in the DFT code, with a search for lower electronic states (97 atoms): 1,142 s on 32 vCPUs (AMD EPYC).", "rev-vdW-DF2 single points on 3 structures in the DFT code, with a search for lower electronic states (97 atoms): 2,296 s on 16 vCPUs (AMD EPYC).", "optB88-vdW single points on 3 structures in the DFT code, with a search for lower electronic states (97 atoms): 1,185 s on 16 vCPUs (AMD EPYC).", "RPBE single points on 3 structures in the DFT code, with a search for lower electronic states (97 atoms): 1,157 s on 16 vCPUs (AMD EPYC).", "r²SCAN+rVV10 force constants by finite differences in the DFT code, 10 runs (33 to 97 atoms): 1,744 to 13,703 s each on 16 vCPUs (AMD EPYC, Intel Xeon)."]}